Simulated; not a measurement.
{"formula": "TiMnRhSi", "space_group": "F-43m", "property": "effective masses", "method": {"name": "r²SCAN without spin–orbit coupling or phonons, as the bare bands' conductivity masses, averaged over each edge's carriers at 300 K", "program": "The DFT code and BoltzTraP2 26.3.1", "known_error": "We have no test on the edges of a gap that may lie between d levels, whose masses depend strongly on the functional."}, "notes": ["The distance to the next band is the least at one k-point, among the states within 0.1 eV of the edge.", "The remaining notes are on the crystal's structure and ground state.", "In an intermetallic compound, boride, carbide or silicide of a transition metal, the gap in r²SCAN can be too wide as well as too narrow."], "caution": "Some of these results are doubtful; see the notes after them.", "values": {"electron_mass_mₑ": 0.86, "electron_density_of_states_mass_mₑ": 2.1, "effective_density_of_conduction_states_at_300_K_per_cm3": 7.7e+19, "conduction_bottom_at": "X", "distance_to_the_next_conduction_band_eV": 0.0, "hole_mass_mₑ": 0.51, "hole_density_of_states_mass_mₑ": 0.99, "effective_density_of_valence_states_at_300_K_per_cm3": 2.5e+19, "valence_top_at": "Γ", "distance_to_the_next_valence_band_eV": 0.0}, "structure": {"cell": {"a": 5.856}, "sites": [["Ti", "4a", 0, 0, 0], ["Mn", "4c", 0.25, 0.25, 0.25], ["Rh", "4d", 0.75, 0.75, 0.75], ["Si", "4b", 0.5, 0.5, 0.5]], "relaxed_in": "r²SCAN", "starting_structure": "a calculated one from the Open Quantum Materials Database"}, "ground_state": {"method": "r²SCAN", "program": "dft", "energy_above_hull_meV_per_atom": 65, "magnetic_order": "none"}, "notes_on_the_results": {"notes": ["Three bands meet at the valence top.", "The gap of these bands, 0.62 eV, is well under HSE06's with spin–orbit coupling, 1.35, but HSE06 can overstate the gaps of such compounds, so either may be the nearer."]}, "run_times": {"this_property": ["r²SCAN single point with band energies, 6 runs (4 atoms, 432 k-points): from 5 s (bands at 45 k-points) to 8 s (bands at 320 k-points) on 4 vCPUs (AMD EPYC), summing to 39 s.", "BoltzTraP2, band interpolation and Boltzmann transport (4 atoms, 6 bands, 448 irreducible k-points): 39 s on 4 vCPUs (AMD EPYC).", "Together these used 5.2 vCPU-minutes."]}}